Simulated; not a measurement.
{"formula": "TbCuPb", "space_group": "P6_3mc", "property": "optical response and colour of a metal", "method": {"name": "r²SCAN", "program": "our DFT code", "known_error": "In our tests on 21 metals, its reflectance near 633 nm missed the measured one by 4 percentage points in the median, but by 19 to 28 in copper, TiN and AuAl₂, and in an earlier test by 38 in VN."}, "notes": ["The spectrum is that of independent particles, without local fields or spin–orbit coupling. The free electrons' damping isn't calculated, but taken as 0.1 eV. The transitions between bands are smeared by 0.1 eV, and their lifetimes, which would smooth peaks and dips, are left out.", "A reflectance is a flat surface's at normal incidence, and the colour is that of its mirror reflection in daylight. They and ε are means over polarisations. The film is free-standing and has that mean ε, and the sunlight is AM1.5G. The sphere is far smaller than the wavelength, and a value for a range is a mean over photon energy.", "r²SCAN puts the filled d bands of Cu too high, so any transitions from them begin too low, in a true metal by some tenths of an eV. The 4f electrons of Tb are held in the core, so every transition from or to them is missing.", "The lowest plasmon is taken as the first energy at which ε₁ rises through zero with an ε₂ under 2, or under 5 if that zero is sharp. The strongest peak of energy loss can lie far higher. Over 8 eV ε₁ often grazes zero, so the plasmon can be many eV wide, and another zero could have counted. Its energy hasn't been tested against measurement.", "The remaining notes are on the crystal's structure and ground state.", "A real form can lie above another if it is made at high pressure or temperature. DFT can also misrank two forms, as r²SCAN puts rutile above anatase, and hcp Co above bcc.", "Tb is calculated as trivalent, with its 4f electrons held in the core, so their moment and levels are left out. Its PAW file is pslibrary's, regenerated with an added f projector that was set by agreement with VASP.", "The ground state's values with spin–orbit coupling are our DFT code's without it, plus the changes that VASP finds in r²SCAN, since our DFT code can't add it with our PAW files that hold 4f electrons in the core."], "values": {"unscreened_plasma_energy_of_free_electrons_eV": 1.98, "least_unscreened_plasma_energy_over_polarisations_eV": 1.34, "polarisation_of_plasmon_and_onset": "across c", "lowest_plasmon_eV": 13.54, "interband_onset_eV": null, "reflectance_percent": {"450 nm": 49, "550 nm": 56, "633 nm": 59, "650 nm": 59}, "permittivity_at_633_nm": {"ε1": 9.3, "ε2": 37}, "interband_ε2": {"0.5 eV": 1.8, "0.75 eV": 4.7, "1 eV": 23, "1.25 eV": 18, "1.5 eV": 18, "2 eV": 35, "3 eV": 13, "5 eV": 9.6}, "colour_CIELAB": {"L*": 80, "a*": 0, "b*": 7, "C*": 7}, "sunlight_absorbed_by_an_opaque_piece_percent": 48, "daylight_through_a_10_nm_film_percent": 17, "width_of_hyperbolic_range_eV": 0.0, "absorption_of_a_small_sphere_in_water_um2_per_um3": {"400 to 700 nm": 13, "700 to 1350 nm": 2.7}, "mean_interband_ε2_from_800_to_2500_nm": 14}, "structure": {"cell": {"a": 4.58, "c": 7.401}, "sites": [["Tb", "2a", 0, 0, 0], ["Cu", "2b", "1/3", "2/3", 0.1707], ["Pb", "2b", "1/3", "2/3", 0.7696]], "relaxed_in": "r²SCAN", "starting_structure": "a calculated one from the Materials Project"}, "ground_state": {"method": "r²SCAN", "program": "our DFT code", "energy_above_hull_meV_per_atom": 27, "magnetic_order_without_4f_moments": "none"}, "notes_on_the_results": {"notes": ["The free electrons' plasma energy is 1.98 eV (2.2 across c and 1.3 along c). The plasmon is given for light polarised across c, where the crystal conducts best. That polarisation's ε₁ first rises through zero at 0.45 eV, but with an ε₂ of 8.0 that is too damped to count as a plasmon. The lowest zero that is sharp, or has little loss, is the plasmon at 13.54 eV.", "Up to 8 eV, the mean ε₂ of the transitions between bands has local peaks of 37 at 1.9 eV and 17 at 4.0 eV. For light polarised across c, the ε₂ of the transitions between bands is already over 1 at 0.3 eV, the lowest energy that is looked at, so no onset is given. A clear window, in which it stays under 1 just above the plasmon, is looked for only where the plasmon lies under 5 eV.", "At 633 nm, depending on the polarisation, it reflects 57% across c and 65% along c, a contrast of 8 points.", "The absorption of a small sphere of it in water has no strong, clear peak between 0.5 and 5 eV, but rises to 55 μm² per μm³ by 5 eV. The sphere's plasmon needs ε₁ near −3.5 and a small ε₂.", "From 2.12 eV to 3.19 eV, ε₁ is negative for one polarisation and positive for another, and that is the widest of several such stretches. But to count as hyperbolic it has to be larger in size than ε₂ in both, and no such range is 0.05 eV wide. Within that stretch it comes nearest at 3.01 eV, where ε is 3.8 + 14i across c and −3.1 + 11i along c.", "The remaining notes are on the crystal's structure and ground state.", "The crystal lies 27 meV per atom above another structure of this formula, one built by analogy with a form of TbAuPb, in space group F-43m."]}, "run_times": {"this_property": ["Our DFT code, r²SCAN single point with independent-particle optics (6 atoms, 600 k-points, 49 empty bands): 12 min on 4 vCPUs (AMD EPYC)."]}}